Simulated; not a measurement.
{"formula": "BaCa3Ir", "space_group": "P6_3/mmc", "property": "plasma frequency and Fermi velocity", "method": {"name": "r²SCAN", "program": "The DFT code and BoltzTraP2 26.3.1", "known_error": "In our tests on 28 metals, its plasma frequencies missed the measured ones by 13% in the median and were mostly too high, most of all in the magnets Fe and FeSn, at 1.7 and 2.6 times the measured."}, "notes": ["BoltzTraP2 interpolated the bands from 780 irreducible k-points. The sums over the Fermi surface are at 300 K, without spin–orbit coupling. The plasma frequency is Drude's, unscreened. All electrons are taken to have one mean free path λ, which isn't calculated. Correlations that make electrons heavier are left out.", "These are the figures of the magnetic order that is given, and can change much with that order.", "The remaining notes are on the crystal's structure and ground state.", "r²SCAN can give a metal moments that are too large, or that the real one lacks, and can choose the wrong order."], "values": {"plasma_frequency_eV": 2.27, "rms_fermi_velocity_1e5_m_per_s": 3.74, "resistivity_times_mean_free_path_1e-16_ohm_m2": 39.6, "lowest_plasma_frequency_eV": 1.83, "highest_plasma_frequency_eV": 2.95, "resistivity_times_mean_free_path_along_best_axis_1e-16_ohm_m2": 24.1, "resistivity_times_mean_free_path_along_worst_axis_1e-16_ohm_m2": 58.2, "spin_polarisation_of_current_percent": -9}, "structure": {"cell": {"a": 8.315, "c": 6.395}, "sites": [["Ba", "2c", "1/3", "2/3", 0.25], ["Ca", "6h", 0.8415, 0.683, 0.25], ["Ir", "2a", 0, 0, 0]], "relaxed_in": "r²SCAN", "starting_structure": "a calculated one from the Alexandria database"}, "ground_state": {"method": "r²SCAN", "program": "dft", "energy_above_hull_meV_per_atom": 69, "magnetic_order": "ferromagnetic"}, "notes_on_the_results": {"notes": ["The plasma frequency is 1.83 eV in the ab plane and 2.95 along c, with a root mean square of 2.27.", "The resistivity times λ is 58.2 × 10⁻¹⁶ Ω m² in the ab plane and 24.1 along c, with a harmonic mean of 39.6.", "The mean plasma frequency is 1.53 eV for the majority spin and 1.68 eV for the minority spin, which add in squares. In these sums the two spins have 0.29 and 0.25 states per eV and atom, with root-mean-square velocities of 3.46 and 4.03 × 10⁵ m/s. With one relaxation time, the current's spin polarisation is 9%, in favour of the minority spin."]}, "run_times": {"this_property": ["r²SCAN single point with band energies, 9 runs (10 atoms, 288 k-points, spin-polarised): from 29 s (bands at 320 k-points) to 73 s (bands at 330 k-points) on 16 vCPUs, summing to 6.9 min.", "BoltzTraP2, band interpolation and Boltzmann transport, 5 runs (10 atoms): from 3 s (13 bands, 60 irreducible k-points) to 10 s (14 bands, 780 irreducible k-points) on 4 vCPUs (Intel Xeon), summing to 28 s.", "Together these used 1.9 vCPU-hours."]}}